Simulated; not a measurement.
{"series": "Responses to fields and strains: Fluorite oxides with 2 Pr on cation sites and 1 anion vacancy, in a cell of 32 formula units, stress-free", "what_changes": "the host", "about": "These values are gathered from the members' own records, and the series may have further members that aren't given here. A pair of members is compared in the methods that have both. The methods disagree on it if two put it in opposite orders, each by more than any stated margin, and it's otherwise too close to tell if one is within that margin. Signs are counted likewise. A percentage is null where the mean size is within the margin. Agreement between methods doesn't show that they're right.", "quantities": [{"quantity": "the polar phase's mean static permittivity", "methods_and_checks": ["DFT, for one domain at 0 K, from structures that the learned potential PET-MAD proposed. Each functional has its own relaxations. Against measurements, the static permittivity of stress-free cells in r²SCAN+rVV10 had errors of −31 to +145% (8 values) in HfO2 and its alloys and −11 to +27% (6 values) in ZrO2 and its alloys."], "members": [{"member": "Hf0.5Zr0.5O2", "r²SCAN+rVV10": 23.6, "r²SCAN": 24.4, "PBEsol": 24.9, "LDA": 23.4, "HSE06": 23.5}, {"member": "HfO2", "r²SCAN+rVV10": 21.7, "r²SCAN": 22.5, "PBEsol": 23.0, "LDA": 21.8, "HSE06": 21.7}, {"member": "ZrO2", "r²SCAN+rVV10": 25.9, "r²SCAN": 26.8, "PBEsol": 27.3, "LDA": 25.6, "HSE06": 25.8}], "agreement": {"margin": 0.3, "all methods": {"on_each_member's_sign": {"agree": 3, "disagree": 0}, "on_each_pair's_order": {"agree": 3, "disagree": 0}}, "r²SCAN against r²SCAN+rVV10": {"on_each_member's_sign": {"agree": 3, "disagree": 0}, "on_each_pair's_order": {"agree": 3, "disagree": 0}, "mean_difference": 0.833, "mean_absolute_difference_as_percent_of_the_mean_size": 3.5, "mean_absolute_difference_in_changes_between_members_as_percent_of_their_mean_size": 2.4}, "PBEsol against r²SCAN+rVV10": {"on_each_member's_sign": {"agree": 3, "disagree": 0}, "on_each_pair's_order": {"agree": 3, "disagree": 0}, "mean_difference": 1.33, "mean_absolute_difference_as_percent_of_the_mean_size": 5.6, "mean_absolute_difference_in_changes_between_members_as_percent_of_their_mean_size": 2.4}, "LDA against r²SCAN+rVV10": {"on_each_member's_sign": {"agree": 3, "disagree": 0}, "on_each_pair's_order": {"agree": 3, "disagree": 0}, "mean_difference": -0.133, "mean_absolute_difference_as_percent_of_the_mean_size": 0.8, "mean_absolute_difference_in_changes_between_members_as_percent_of_their_mean_size": 9.5}, "HSE06 against r²SCAN+rVV10": {"on_each_member's_sign": {"agree": 3, "disagree": 0}, "on_each_pair's_order": {"agree": 3, "disagree": 0}, "mean_difference": -0.0667, "mean_absolute_difference_as_percent_of_the_mean_size": 0.3, "mean_absolute_difference_in_changes_between_members_as_percent_of_their_mean_size": 2.4}}}, {"quantity": "the polar phase's e33, in C/m²", "methods_and_checks": ["DFT, for one domain at 0 K, from structures that the learned potential PET-MAD proposed. Each functional has its own relaxations. Signs are for an axis along the polarisation, as counted from the fluorite structure. This quantity wasn't checked against measurements in HfO2 or ZrO2."], "members": [{"member": "Hf0.5Zr0.5O2", "r²SCAN+rVV10": -1.6, "r²SCAN": -1.43, "PBEsol": -1.51, "LDA": -1.72, "HSE06": -1.38}, {"member": "HfO2", "r²SCAN+rVV10": -1.5, "r²SCAN": -1.38, "PBEsol": -1.43, "LDA": -1.57, "HSE06": -1.38}, {"member": "ZrO2", "r²SCAN+rVV10": -1.74, "r²SCAN": -1.53, "PBEsol": -1.62, "LDA": -1.88, "HSE06": -1.43}], "agreement": {"margin": 0.015, "all methods": {"on_each_member's_sign": {"agree": 3, "disagree": 0}, "on_each_pair's_order": {"agree": 2, "disagree": 0, "too_close_to_tell": 1}}, "r²SCAN against r²SCAN+rVV10": {"on_each_member's_sign": {"agree": 3, "disagree": 0}, "on_each_pair's_order": {"agree": 3, "disagree": 0}, "mean_difference": 0.167, "mean_absolute_difference_as_percent_of_the_mean_size": 10.3, "mean_absolute_difference_in_changes_between_members_as_percent_of_their_mean_size": 37.5}, "PBEsol against r²SCAN+rVV10": {"on_each_member's_sign": {"agree": 3, "disagree": 0}, "on_each_pair's_order": {"agree": 3, "disagree": 0}, "mean_difference": 0.0933, "mean_absolute_difference_as_percent_of_the_mean_size": 5.8, "mean_absolute_difference_in_changes_between_members_as_percent_of_their_mean_size": 20.8}, "LDA against r²SCAN+rVV10": {"on_each_member's_sign": {"agree": 3, "disagree": 0}, "on_each_pair's_order": {"agree": 3, "disagree": 0}, "mean_difference": -0.11, "mean_absolute_difference_as_percent_of_the_mean_size": 6.8, "mean_absolute_difference_in_changes_between_members_as_percent_of_their_mean_size": 29.2}, "HSE06 against r²SCAN+rVV10": {"on_each_member's_sign": {"agree": 3, "disagree": 0}, "on_each_pair's_order": {"agree": 2, "disagree": 0, "too_close_to_tell": 1}, "mean_difference": 0.217, "mean_absolute_difference_as_percent_of_the_mean_size": 13.4, "mean_absolute_difference_in_changes_between_members_as_percent_of_their_mean_size": 79.2}}}, {"quantity": "the polar phase's d33 with its plane clamped, in pm/V", "methods_and_checks": ["DFT, for one domain at 0 K, from structures that the learned potential PET-MAD proposed. Each functional has its own relaxations. Signs are for an axis along the polarisation, as counted from the fluorite structure. This quantity wasn't checked against measurements in HfO2 or ZrO2."], "members": [{"member": "Hf0.5Zr0.5O2", "r²SCAN+rVV10": -4.53, "r²SCAN": -4.01, "PBEsol": -4.4, "LDA": -4.87, "HSE06": -3.72}, {"member": "HfO2", "r²SCAN+rVV10": -4.03, "r²SCAN": -3.69, "PBEsol": -4.01, "LDA": -4.26, "HSE06": -3.64}, {"member": "ZrO2", "r²SCAN+rVV10": -5.05, "r²SCAN": -4.37, "PBEsol": -4.81, "LDA": -5.42, "HSE06": -3.9}], "agreement": {"margin": 0.05, "all methods": {"on_each_member's_sign": {"agree": 3, "disagree": 0}, "on_each_pair's_order": {"agree": 3, "disagree": 0}}, "r²SCAN against r²SCAN+rVV10": {"on_each_member's_sign": {"agree": 3, "disagree": 0}, "on_each_pair's_order": {"agree": 3, "disagree": 0}, "mean_difference": 0.513, "mean_absolute_difference_as_percent_of_the_mean_size": 11.3, "mean_absolute_difference_in_changes_between_members_as_percent_of_their_mean_size": 33.3}, "PBEsol against r²SCAN+rVV10": {"on_each_member's_sign": {"agree": 3, "disagree": 0}, "on_each_pair's_order": {"agree": 3, "disagree": 0}, "mean_difference": 0.13, "mean_absolute_difference_as_percent_of_the_mean_size": 2.9, "mean_absolute_difference_in_changes_between_members_as_percent_of_their_mean_size": 21.6}, "LDA against r²SCAN+rVV10": {"on_each_member's_sign": {"agree": 3, "disagree": 0}, "on_each_pair's_order": {"agree": 3, "disagree": 0}, "mean_difference": -0.313, "mean_absolute_difference_as_percent_of_the_mean_size": 6.9, "mean_absolute_difference_in_changes_between_members_as_percent_of_their_mean_size": 13.7}, "HSE06 against r²SCAN+rVV10": {"on_each_member's_sign": {"agree": 3, "disagree": 0}, "on_each_pair's_order": {"agree": 3, "disagree": 0}, "mean_difference": 0.783, "mean_absolute_difference_as_percent_of_the_mean_size": 17.3, "mean_absolute_difference_in_changes_between_members_as_percent_of_their_mean_size": 74.5}}}, {"quantity": "the tetragonal phase's mean static permittivity", "methods_and_checks": ["DFT, for one domain at 0 K, from structures that the learned potential PET-MAD proposed. Each functional has its own relaxations. Against measurements, the static permittivity of stress-free cells in r²SCAN+rVV10 had errors of −31 to +145% (8 values) in HfO2 and its alloys and −11 to +27% (6 values) in ZrO2 and its alloys."], "members": [{"member": "Hf0.5Zr0.5O2", "note": "In every method the tetragonal cell has distorted with the cell's own period, and only 69 to 72% of the Hf and Zr that could have eight bonds keep them. That can halve its permittivity.", "r²SCAN+rVV10": 53.0, "PBEsol": 52.8, "LDA": 42.7}, {"member": "HfO2", "note": "In every method the tetragonal cell has distorted with the cell's own period, and only 30 to 53% of the Hf and Zr that could have eight bonds keep them. That can halve its permittivity. In r²SCAN+rVV10 the tetragonal cell would deform if it were wholly free, so its permittivity is only that of a held cell. The other methods weren't tested for that. The tetragonal phase's ions don't respond linearly to fields of ±1 MV/cm in r²SCAN+rVV10, so its linear values may hold only for much smaller ones.", "PBEsol": 39.0, "LDA": 33.4, "HSE06": 35.1}, {"member": "ZrO2", "r²SCAN+rVV10": 49.0, "r²SCAN": 57.9, "PBEsol": 51.3, "LDA": 39.7, "HSE06": 61.8}]}, {"quantity": "the monoclinic phase's mean static permittivity", "methods_and_checks": ["DFT, for one domain at 0 K, from structures that the learned potential PET-MAD proposed. Each functional has its own relaxations. Against measurements, the static permittivity of stress-free cells in r²SCAN+rVV10 had errors of −31 to +145% (8 values) in HfO2 and its alloys and −11 to +27% (6 values) in ZrO2 and its alloys."], "members": [{"member": "Hf0.5Zr0.5O2", "r²SCAN+rVV10": 18.7, "r²SCAN": 19.2, "PBEsol": 19.6, "LDA": 18.6, "HSE06": 18.5}, {"member": "HfO2", "r²SCAN+rVV10": 17.8, "r²SCAN": 18.3, "PBEsol": 18.7, "LDA": 17.9, "HSE06": 17.5}, {"member": "ZrO2", "r²SCAN+rVV10": 20.3, "r²SCAN": 20.7, "PBEsol": 21.1, "LDA": 19.9, "HSE06": 19.9}], "agreement": {"margin": 0.2, "all methods": {"on_each_member's_sign": {"agree": 3, "disagree": 0}, "on_each_pair's_order": {"agree": 3, "disagree": 0}}, "r²SCAN against r²SCAN+rVV10": {"on_each_member's_sign": {"agree": 3, "disagree": 0}, "on_each_pair's_order": {"agree": 3, "disagree": 0}, "mean_difference": 0.467, "mean_absolute_difference_as_percent_of_the_mean_size": 2.5, "mean_absolute_difference_in_changes_between_members_as_percent_of_their_mean_size": 4.0}, "PBEsol against r²SCAN+rVV10": {"on_each_member's_sign": {"agree": 3, "disagree": 0}, "on_each_pair's_order": {"agree": 3, "disagree": 0}, "mean_difference": 0.867, "mean_absolute_difference_as_percent_of_the_mean_size": 4.6, "mean_absolute_difference_in_changes_between_members_as_percent_of_their_mean_size": 4.0}, "LDA against r²SCAN+rVV10": {"on_each_member's_sign": {"agree": 3, "disagree": 0}, "on_each_pair's_order": {"agree": 3, "disagree": 0}, "mean_difference": -0.133, "mean_absolute_difference_as_percent_of_the_mean_size": 1.1, "mean_absolute_difference_in_changes_between_members_as_percent_of_their_mean_size": 20.0}, "HSE06 against r²SCAN+rVV10": {"on_each_member's_sign": {"agree": 3, "disagree": 0}, "on_each_pair's_order": {"agree": 3, "disagree": 0}, "mean_difference": -0.3, "mean_absolute_difference_as_percent_of_the_mean_size": 1.6, "mean_absolute_difference_in_changes_between_members_as_percent_of_their_mean_size": 8.0}}}]}